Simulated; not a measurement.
{"material": "ErSb on Ga₂AsP(001)", "family": "semiconductors under one contact", "design": {"semiconductor": "Ga2AsP", "face": "(001)", "contact": "ErSb"}, "name": "ErSb on Ga₂AsP(001)", "semiconductor": "Ga2AsP", "semiconductor_face": "(001)", "contact": "ErSb", "contact_structure": "rock salt", "contact_space_group": "Fm-3m", "spin": "none, so any magnetic order is left out", "terminating_element": null, "segregated_element": null, "method": "Periodic cells of alternating semiconductor and contact, each with two interfaces and its own orientation of the contact, which takes the strain. The learned potential PET-MAD chose each cell's endings and arrangement. Our DFT code then relaxed all but the semiconductor's middle in r²SCAN (PAW, 480 eV). A barrier joins r²SCAN's Fermi level to the bulk's HSE06 band edges through the electrostatic potential in that middle, with spin–orbit coupling in the valence edge. It and the interface energy are means of the cell's two interfaces. The interface energy is against the bulk semiconductor and the strained contact, whose strain energy is the learned potential's, at the chemical potentials given, which are in the middle of any range that is left free, and against the pure element for any added atoms. That with no reservoir has each cell at the potentials that favour it least, of those that the two crystals allow with the difference between the two mixed elements held as given. A relaxation has settled once its forces are under 0.12 eV/Å and the next step promises under 0.03 eV, or once they are under 0.35 eV/Å and two steps have gained under 0.03 eV.", "check_against_measurements": {"summary": "The calculated electron barriers were compared with 84 published values, for cleanly laid metals and a few silicides on 16 semiconductors, and their difference between two semiconductors under one contact was 0.42 eV off (root mean square), or 0.38 eV without two partly finished cases. Diamond, SiC, GaN and ZnO were then set aside, as their barriers had been 0.6 to 1.2 eV off in separate checks of changing the contact, and on the other eleven it was 0.30 eV off, against 0.58 eV for predicting none, with barriers that were 0.16 eV too low on average, and nearly 0.4 eV on ZnS, ZnTe and CdTe. The difference between two contacts on one III–V crystal was worse than predicting none, and so was that between two nitrides or other such compounds on Si or Ge. On Ge, counting a later comparison, six of the seven contacts that were calculated under 0.35 eV measure 0.49 to 0.60. The ordered alloys, InAs, GaSb, AlSb, AlP, BP, BAs, BeTe, CdSe, the polar faces of CdS, compound contacts on any of these but Si and Ge, hole barriers, interface energies and the effect of changing the face are unchecked.", "properties": {"electron barrier": {"bar": "missed, with an error in a change of 0.42 eV, against a bar of 0.40 and 1.50 for predicting no change, once two partly finished cases are counted", "least_change_taken_as_resolved": "0.45 eV"}}, "failed": {"a barrier's change between two contacts on one III–V crystal": "an error in a change of 0.22 eV, against a bar of 0.40 and 0.17 for predicting no change", "a barrier's change between two nitrides or other such compounds on Si or Ge": "an error in a change of 0.36 eV, against a bar of 0.40 and 0.26 for predicting no change"}}, "known_limit": "Where our DFT code holds a lanthanide's 4f shell in the core, it uses pslibrary's PAW files with an added f projector. That projector was set by agreement with VASP, so a repeat in VASP isn't wholly independent.", "notes": ["arsenic's chemical potential is against its layers as r²SCAN relaxed them, which lie much further apart than in grey arsenic", "the 4f electrons of Er are held in the core, as for a trivalent atom", "every interface is clean and at 0 K; the search lets the outer 3 to 4 Å of each crystal mix, which for a reactive metal can take up most or all of the contact, as that may be only 11 Å thick", "the search is short and can miss the lowest arrangement, and the barriers have no image lowering or band bending", "the k-mesh is shifted to leave out the zone's centre, so states at a band's very edge aren't sampled; a negative barrier means that the Fermi level lies in the band, and its size is rough", "VASP supplied the band edges' small steps from the k-mesh to the true extrema, and the spin–orbit shift", "the learned potential was given Y in place of Er", "the two mixed elements' chemical potentials differ as the energies of formation of GaAs and GaP do, or as nearly as the contact allows", "Ga₂AsP is an ordered crystal, which stands for the alloy with equal parts"], "caution": "Some of these results are doubtful; see the notes after them.", "electron_barrier_eV": 0.6, "hole_barrier_eV": 1.2, "hse06_band_gap_eV": 1.81, "interface_energy_J_per_m2": 0.45, "interface_energy_with_no_reservoir_J_per_m2": 2.07, "values_are": "means over the cells", "cells_without_a_result": 0, "barrier_standard_error_eV": 0.23, "barrier_standard_error_is": "from the difference between a cell's two interfaces", "chemical_potentials_against_the_elements_eV": {"Ga": -0.44, "As": -0.44, "P": -0.59, "Er": -1.34, "Sb": -1.34}, "cells": [{"contact_face": "(100)", "contact_strains_percent": [1.3, 1.3], "area_angstrom2": 77.2, "formula": "As25Er22Ga45P25Sb12", "electron_barrier_eV": 0.6, "hole_barrier_eV": 1.2, "interface_energy_J_per_m2": 0.45, "rough_electron_barriers_at_the_semiconductors_upper_and_lower_faces_from_the_field_in_its_middle_eV": [0.83, 0.37], "k_mesh": [4, 4, 1], "largest_force_eV_per_angstrom": 0.047, "relaxation_settled": true, "thickest_mixed_layer_angstrom": 3.2, "contact_atoms": 34, "contact_atoms_over_3.6_angstrom_from_the_semiconductors": 20, "structure_from_the_learned_potential": {"lattice_angstrom": [[-7.861, 3.931, 0.0], [-3.93, -7.861, 0.0], [-3.122, -0.339, 40.047]], "species": ["P", "Er", "Er", "Er", "Er", "P", "P", "P", "P", "Ga", "Ga", "Ga", "Ga", "Ga", "As", "As", "As", "As", "As", "Ga", "Ga", "Ga", "Ga", "Ga", "P", "P", "P", "P", "P", "Ga", "Ga", "Ga", "Ga", "Ga", "As", "As", "As", "As", "As", "Ga", "Ga", "Ga", "Ga", "Ga", "P", "P", "P", "P", "P", "Ga", "Ga", "Ga", "Ga", "Ga", "As", "As", "As", "As", "As", "Ga", "Ga", "Ga", "Ga", "Ga", "P", "P", "P", "P", "P", "Ga", "Ga", "Ga", "Ga", "Ga", "As", "As", "As", "As", "As", "Ga", "Ga", "Ga", "Ga", "Ga", "P", "P", "P", "P", "P", "Ga", "Ga", "Ga", "Ga", "Er", "Ga", "As", "As", "As", "Er", "Er", "Er", "Er", "Er", "As", "As", "Er", "Er", "Er", "Er", "Sb", "Sb", "Sb", "Sb", "Er", "Er", "Er", "Er", "Sb", "Sb", "Sb", "Sb", "Er", "Er", "Er", "Er", "Sb", "Sb", "Sb", "Sb"], "cartesian_positions_angstrom": [[-10.054, -3.945, -13.71], [-8.088, 2.04, -13.561], [-3.942, -5.836, -13.559], [-7.844, -2.17, -13.407], [-4.177, 2.009, -13.404], [-5.802, -3.936, -12.791], [-2.099, 0.026, -12.744], [-6.085, 0.051, -12.671], [-9.733, -0.108, -12.681], [-3.918, -3.822, -11.296], [-4.066, -0.109, -11.241], [-7.745, -3.986, -11.183], [-7.891, -0.017, -11.1], [-0.542, 0.063, -11.01], [-3.905, -5.818, -9.806], [-3.905, 1.893, -9.78], [-7.876, 2.001, -9.76], [-3.926, -1.983, -9.752], [-7.814, -2.005, -9.721], [-5.864, 1.994, -8.32], [-5.87, -5.898, -8.307], [-9.81, -1.997, -8.311], [-1.965, -1.964, -8.278], [-5.871, -1.971, -8.269], [-9.827, -3.935, -6.967], [-1.967, -3.949, -6.985], [-5.894, -3.941, -6.966], [-5.898, 0.018, -6.984], [-1.965, 0.0, -6.968], [-7.861, -3.931, -5.61], [-7.861, 0.0, -5.61], [-3.93, -3.931, -5.61], [-3.93, 0.0, -5.61], [0.0, 0.0, -5.61], [-7.861, -1.965, -4.171], [-7.861, 1.965, -4.171], [-3.93, -1.965, -4.171], [-3.93, 1.965, -4.171], [-3.93, -5.896, -4.171], [-9.826, -1.965, -2.731], [-1.965, -1.965, -2.731], [-5.896, -1.965, -2.731], [-5.896, 1.965, -2.731], [-5.896, -5.896, -2.731], [-9.826, -3.931, -1.39], [-1.965, -3.931, -1.39], [-5.896, -3.931, -1.39], [-5.896, 0.0, -1.39], [-1.965, 0.0, -1.39], [-7.861, -3.931, -0.048], [-7.861, 0.0, -0.048], [-3.93, -3.931, -0.048], [-3.93, 0.0, -0.048], [0.0, 0.0, -0.048], [-7.861, -1.965, 1.39], [-7.861, 1.965, 1.39], [-3.93, -1.965, 1.39], [-3.93, 1.965, 1.39], [-3.93, -5.896, 1.39], [-9.826, -1.965, 2.83], [-1.965, -1.965, 2.83], [-5.896, -1.965, 2.83], [-5.896, 1.965, 2.83], [-5.896, -5.896, 2.83], [-9.826, -3.931, 4.172], [-1.965, -3.931, 4.172], [-5.896, -3.931, 4.172], [-5.896, 0.0, 4.172], [-1.965, 0.0, 4.172], [-7.861, -3.931, 5.513], [-7.861, 0.0, 5.513], [-3.93, -3.931, 5.513], [-3.93, 0.0, 5.513], [0.0, 0.0, 5.513], [-7.855, -1.978, 6.972], [-7.896, 1.964, 6.941], [-3.924, -1.964, 6.954], [-3.879, 1.963, 6.975], [-3.966, -5.889, 6.959], [-5.903, 1.991, 8.295], [-9.868, -1.95, 8.356], [-1.98, -1.97, 8.403], [-5.86, -2.045, 8.395], [-5.872, -5.849, 8.489], [-5.97, 0.01, 9.637], [-9.796, -3.947, 9.656], [-9.831, 0.01, 9.772], [-1.968, -0.037, 9.826], [-5.846, -3.925, 9.9], [-4.071, 0.252, 10.909], [-11.616, -4.024, 11.05], [-3.871, -4.006, 11.22], [-7.872, -0.078, 11.109], [-7.954, -3.024, 11.475], [-7.892, -5.663, 12.424], [-3.691, -6.137, 12.79], [-7.756, 1.864, 12.768], [-3.884, -2.572, 13.287], [-2.156, -0.239, 12.954], [-5.822, -0.442, 13.3], [-9.445, -0.217, 13.866], [-9.858, -4.252, 14.25], [-5.809, -4.56, 14.313], [-7.657, -2.412, 14.328], [-4.035, 1.236, 14.708], [-5.311, 1.482, 17.298], [-7.421, -2.306, 17.221], [-1.572, -0.376, 17.388], [-3.399, -4.292, 17.472], [-4.457, -1.449, 17.295], [-6.271, -5.216, 17.388], [-8.392, 0.655, 16.957], [-10.386, -3.406, 17.19], [-6.384, -5.311, 20.432], [-4.427, -1.406, 20.392], [-10.334, -3.37, 20.373], [-8.343, 0.598, 20.346], [-1.484, -0.407, 20.413], [-3.409, -4.344, 20.416], [-5.409, 1.561, 20.305], [-7.404, -2.354, 20.363], [-3.468, -4.366, 23.324], [-1.466, -0.401, 23.516], [-7.396, -2.357, 23.37], [-5.433, 1.522, 23.223], [-10.31, -3.342, 23.615], [-8.332, 0.577, 23.656], [-6.468, -5.303, 23.574], [-4.442, -1.447, 23.607]]}, "structure_relaxed_in_r2scan": {"lattice_angstrom": [[-7.861, 3.931, 0.0], [-3.93, -7.861, 0.0], [-3.097, -0.373, 39.762]], "species": ["P", "Er", "Er", "Er", "Er", "P", "P", "P", "P", "Ga", "Ga", "Ga", "Ga", "Ga", "As", "As", "As", "As", "As", "Ga", "Ga", "Ga", "Ga", "Ga", "P", "P", "P", "P", "P", "Ga", "Ga", "Ga", "Ga", "Ga", "As", "As", "As", "As", "As", "Ga", "Ga", "Ga", "Ga", "Ga", "P", "P", "P", "P", "P", "Ga", "Ga", "Ga", "Ga", "Ga", "As", "As", "As", "As", "As", "Ga", "Ga", "Ga", "Ga", "Ga", "P", "P", "P", "P", "P", "Ga", "Ga", "Ga", "Ga", "Ga", "As", "As", "As", "As", "As", "Ga", "Ga", "Ga", "Ga", "Ga", "P", "P", "P", "P", "P", "Ga", "Ga", "Ga", "Ga", "Er", "Ga", "As", "As", "As", "Er", "Er", "Er", "Er", "Er", "As", "As", "Er", "Er", "Er", "Er", "Sb", "Sb", "Sb", "Sb", "Er", "Er", "Er", "Er", "Sb", "Sb", "Sb", "Sb", "Er", "Er", "Er", "Er", "Sb", "Sb", "Sb", "Sb"], "cartesian_positions_angstrom": [[-10.093, -3.92, -13.474], [-8.114, 2.049, -13.51], [-3.969, -5.814, -13.447], [-7.869, -2.18, -13.394], [-4.221, 2.034, -13.286], [-5.899, -3.974, -12.644], [-2.074, 0.055, -12.695], [-6.125, 0.018, -12.682], [-9.706, -0.102, -12.679], [-3.919, -3.813, -11.284], [-4.05, -0.112, -11.283], [-7.773, -3.967, -11.102], [-7.89, -0.02, -11.102], [-0.281, 0.052, -11.146], [-3.905, -5.824, -9.798], [-3.939, 1.879, -9.767], [-7.88, 2.0, -9.747], [-3.94, -1.962, -9.753], [-7.838, -1.991, -9.687], [-5.885, 1.979, -8.311], [-5.886, -5.91, -8.335], [-9.833, -1.982, -8.3], [-1.974, -1.952, -8.294], [-5.884, -1.968, -8.266], [-9.83, -3.934, -6.955], [-1.969, -3.935, -6.968], [-5.892, -3.948, -6.961], [-5.895, 0.016, -6.956], [-1.963, 0.004, -6.956], [-7.861, -3.931, -5.61], [-7.861, 0.0, -5.61], [-3.93, -3.931, -5.61], [-3.93, 0.0, -5.61], [0.0, 0.0, -5.61], [-7.861, -1.965, -4.171], [-7.861, 1.965, -4.171], [-3.93, -1.965, -4.171], [-3.93, 1.965, -4.171], [-3.93, -5.896, -4.171], [-9.826, -1.965, -2.731], [-1.965, -1.965, -2.731], [-5.896, -1.965, -2.731], [-5.896, 1.965, -2.731], [-5.896, -5.896, -2.731], [-9.826, -3.931, -1.39], [-1.965, -3.931, -1.39], [-5.896, -3.931, -1.39], [-5.896, 0.0, -1.39], [-1.965, 0.0, -1.39], [-7.861, -3.931, -0.048], [-7.861, 0.0, -0.048], [-3.93, -3.931, -0.048], [-3.93, 0.0, -0.048], [0.0, 0.0, -0.048], [-7.861, -1.965, 1.39], [-7.861, 1.965, 1.39], [-3.93, -1.965, 1.39], [-3.93, 1.965, 1.39], [-3.93, -5.896, 1.39], [-9.826, -1.965, 2.83], [-1.965, -1.965, 2.83], [-5.896, -1.965, 2.83], [-5.896, 1.965, 2.83], [-5.896, -5.896, 2.83], [-9.826, -3.931, 4.172], [-1.965, -3.931, 4.172], [-5.896, -3.931, 4.172], [-5.896, 0.0, 4.172], [-1.965, 0.0, 4.172], [-7.861, -3.931, 5.513], [-7.861, 0.0, 5.513], [-3.93, -3.931, 5.513], [-3.93, 0.0, 5.513], [0.0, 0.0, 5.513], [-7.867, -1.974, 6.973], [-7.893, 1.968, 6.937], [-3.923, -1.956, 6.945], [-3.883, 1.968, 6.981], [-3.968, -5.883, 6.948], [-5.906, 1.992, 8.325], [-9.883, -1.943, 8.386], [-1.981, -1.956, 8.425], [-5.864, -2.015, 8.405], [-5.864, -5.846, 8.51], [-5.991, 0.023, 9.643], [-9.809, -3.937, 9.676], [-9.865, 0.024, 9.789], [-1.964, -0.017, 9.821], [-5.794, -3.895, 9.887], [-4.075, 0.08, 10.93], [-11.638, -4.064, 11.063], [-3.871, -4.021, 11.317], [-7.911, -0.172, 11.089], [-7.894, -3.134, 11.436], [-7.93, -5.711, 12.35], [-3.726, -6.197, 12.811], [-7.782, 1.814, 12.774], [-3.848, -2.701, 13.487], [-2.23, -0.346, 12.923], [-5.764, -0.535, 13.185], [-9.374, -0.296, 13.868], [-9.852, -4.31, 14.179], [-5.869, -4.642, 14.262], [-7.629, -2.465, 14.275], [-4.093, 1.198, 14.629], [-5.282, 1.464, 17.235], [-7.409, -2.327, 17.159], [-1.538, -0.402, 17.423], [-3.403, -4.29, 17.38], [-4.421, -1.447, 17.212], [-6.259, -5.249, 17.299], [-8.384, 0.621, 16.948], [-10.368, -3.418, 17.089], [-6.392, -5.316, 20.317], [-4.423, -1.41, 20.3], [-10.328, -3.366, 20.26], [-8.343, 0.587, 20.255], [-1.474, -0.411, 20.385], [-3.412, -4.351, 20.316], [-5.41, 1.553, 20.229], [-7.391, -2.361, 20.249], [-3.469, -4.352, 23.219], [-1.451, -0.403, 23.455], [-7.391, -2.351, 23.209], [-5.432, 1.534, 23.135], [-10.306, -3.329, 23.426], [-8.315, 0.577, 23.538], [-6.472, -5.31, 23.455], [-4.434, -1.44, 23.431]]}}], "notes_on_the_results": {"notes": ["in cell 1 the two interfaces together are rich in the semiconductor's anions, as the search could choose among a face's endings and add atoms; a real contact with fewer to draw on could have another barrier", "in its cell the two crystals have mixed, so the interface isn't abrupt: the barrier there is that of the mixed layer found, and not of the contact's own crystal and face, and the interface energy includes the heat of that reaction, as far as this thin cell and short search let it go", "the search could add or remove atoms at the chemical potentials given, as if from a reservoir, and the interface energy includes what that gained; had the two crystals been their only source, with pure elements left over or the alloy's proportions shifted, the same cells would give 2.07 J/m², or less if those elements reacted in turn", "along (001) this ordered alloy is a stack of pure planes, and the search tried only three of each face's four endings, so which parent compound's layer meets the contact, and a surplus of up to a plane, may come from that limit or from only a slight preference"]}, "run_times": ["structure search with the learned potential PET-MAD (129 atoms): 511 s on 16 vCPUs (AMD EPYC).", "r²SCAN relaxation in our DFT code (129 atoms): 191 s on 16 vCPUs (AMD EPYC).", "r²SCAN single point in our DFT code (129 atoms): 1,224 s on 16 vCPUs (AMD EPYC)."]}